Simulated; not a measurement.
{"formula": "BaPt(PO4)2", "space_group": "C2/m", "property": "spin–orbit splittings at the band edges", "method": {"name": "r²SCAN with spin–orbit coupling", "program": "dft", "known_error": "In our tests on 11 semiconductors with no atom heavier than tellurium, r²SCAN's split-off energies were typically 5% under the measured ones (in Carrier and Wei, arXiv:cond-mat/0403409), while its gaps are usually too narrow, and its spin splittings have had only one test against measurement (Sakano et al., arXiv:1205.3005)."}, "notes": ["The bands, and so the gap, were made self-consistent with spin–orbit coupling, with no atom moved.", "The crystal has an inversion, which with time reversal keeps every level twofold, so no band's spins are split.", "Coordinates of k are in the reciprocal axes of the conventional cell.", "The remaining notes are on the crystal's structure and ground state.", "In our tests on compounds of Rh, Ir, Pd, Pt or Au with oxygen or a halogen, the gap in r²SCAN was typically 30 to 50% narrower than HSE06's, which may itself be too wide."], "values": {"r²SCAN_gap_without_the_coupling_eV": 2.07, "r²SCAN_gap_with_the_coupling_eV": 2.15, "valence_top_at": "zone-boundary point k = (1, 0, 0)", "conduction_bottom_at": "zone-boundary point k = (0.5, 0.5, 0)", "valence_spin_splitting_meV": 0, "valence_spin_splitting_coefficient_α_eV_Å": 0, "conduction_spin_splitting_meV": 0, "conduction_spin_splitting_coefficient_α_eV_Å": 0}, "structure": {"cell": {"a": 8, "b": 5.206, "c": 7.832, "beta": 95.35}, "sites": [["Ba", "2a", 0, 0, 0], ["Pt", "2c", 0, 0, 0.5], ["P", "4i", 0.3742, 0, 0.6984], ["O", "4i", 0.2476, 0, 0.5405], ["O", "4i", 0.3147, 0, 0.8761], ["O", "8j", 0.0109, 0.2572, 0.311]], "relaxed_in": "r²SCAN", "starting_structure": "a calculated one, made by putting other elements into a structure from the Materials Project or the Crystallography Open Database and relaxing it with the learned potential PET-OMat"}, "ground_state": {"method": "r²SCAN", "program": "dft", "energy_above_hull_meV_per_atom": 0, "magnetic_order": "none"}, "notes_on_the_results": {"notes": ["Without the coupling, neither edge is a threefold level that lies clear of the other bands, so no split-off energy is given."]}, "run_times": {"this_property": ["r²SCAN+SOC single point with band energies (12 atoms, 64 k-points, with a search for the band edges over many further k-points): 12 s on 16 vCPUs (AMD EPYC)."]}}